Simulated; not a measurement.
{"formula": "FeSiB", "space_group": "C2/m", "property": "surface energy and work function", "of": {"face": "(1 1 -1)", "termination": "Si, with B at 0.19 Å beneath it as cut"}, "method": {"name": "r²SCAN on a slab", "program": "dft", "known_error": "In our r²SCAN tests on four faces of Fe and Ni, work functions were 0.25 to 1.0 eV too low, and Fe's mean surface energy matched measurement; other magnets' are untested."}, "notes": ["The slab was started in the crystal's magnetic order, and no other was tried at the face.", "The surface stress is rough: in our test on one face of a metal, it went from 0.8 to 1.9 N/m with the mesh and the thickness.", "The moments are sizes, for each element's outermost atoms, however deep those lie. Each is within a sphere whose radius is about 0.4 of its atom's shortest bond, so a change in that bond at the face changes the value by that alone.", "The slab is bare and stoichiometric. A learned potential (PET-OMat) chose its cut and starting positions, from which r²SCAN relaxed it, with its middle held. A reconstruction may have been missed, and no other thickness was tried.", "The remaining notes are on the crystal's structure and ground state.", "r²SCAN puts the magnetic metals Cr, Fe and Co too low in energy beside many of their compounds, so one that has been made can seem unstable, most of all where that element is among its competing phases.", "r²SCAN can give a metal moments that are too large, or that the real one lacks, and can choose the wrong order."], "structure": {"cell": {"a": 7.061, "b": 3.176, "c": 5.625, "beta": 108.1}, "sites": [["Fe", "4i", 0.2298, 0, 0.3133], ["Si", "4i", 0.1142, 0, 0.8685], ["B", "4i", 0.4597, 0, 0.6346]], "relaxed_in": "r²SCAN", "starting_structure": "a calculated one from the Alexandria database", "slab": {"atoms": 60, "thickness_A": 13.4, "surface_cell": {"a": 5.86, "b": 7.74, "gamma": 99.6}}}, "values": {"surface_energy_J_per_m2": 1.8, "work_function_eV": 4.94, "tensile_surface_stress_averaged_over_directions_N_per_m": -0.7, "outer_atoms_move_out_from_slab_middle_A": {"Si": 0.0}, "moment_within_spheres_of_topmost_atoms_μB": {"Fe": 1.16}, "their_moment_within_spheres_in_the_crystal_μB": {"Fe": 1.08}}, "ground_state": {"method": "r²SCAN", "program": "dft", "energy_above_hull_meV_per_atom": 58, "magnetic_order": "antiferromagnetic"}, "notes_on_the_results": {"notes": ["The cut breaks 8.9 Fe–B (2.15 Å), 8.9 Fe–Si (2.34 Å), 8.9 Si–B (2.13 Å), 4.5 Fe–Fe (2.58 Å) and 4.5 Si–Si (2.57 Å) bonds per nm², for the two new faces together."]}, "run_times": {"this_property": ["The learned potential PET-OMat, first guess at the structure, which DFT may not use (12 atoms): 8 s on 4 vCPUs (Intel Xeon).", "The learned potential PET-OMat, screening and relaxations of candidate slabs, 3 runs (at most 96 atoms): from 44 s (1 face) to 7.6 min (15 faces) on 16 vCPUs (AMD EPYC), summing to 9.7 min.", "r²SCAN relaxation in a fixed cell, 3 runs (spin-polarised, cell with vacuum): from 24 s (24 atoms, 72 k-points, 4 steps) to 2.4 min (96 atoms, 24 k-points, 6 steps) on 16 vCPUs (AMD EPYC), summing to 4.2 min.", "r²SCAN single point, 6 runs (spin-polarised): from 26 s (24 atoms, 144 k-points, cell with vacuum) to 2.4 min (60 atoms, 70 k-points, cell with vacuum) on 16 vCPUs (AMD EPYC), summing to 7.6 min.", "Together these used 5.7 vCPU-hours.", "These runs were for 3 cuts of its faces together."]}}